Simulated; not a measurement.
{"formula": "YPt2", "space_group": "Fd-3m", "property": "orbital make-up of the electronic states", "method": {"name": "r²SCAN, with Löwdin's projections of the states", "program": "our DFT code", "known_error": "In our tests on 61 crystals, our DFT code and VASP agreed within 0.05 eV on a centre and 1 point on a share nine times in ten, but another choice of orbitals often changes a share by 10 to 60% of itself, and typically moves a centre by 0.1 eV, or by 0.3 for an early metal's d and 0.7 for a metal's p."}, "notes": ["Our DFT code projects the states on free atoms' orbitals, made orthogonal by Löwdin's method, and our own script averages over energy, so counts and shares are approximate.", "A shell's centre is the mean energy of the middle 80% of its filled states, over all its element's atoms, and its marks are the means around their 10% and 90% points. Its count includes its share of the bonds, so a formally empty shell has one too.", "Energies are from the Fermi level, and states are counted down to −12 eV, or −17 for Y 4d. A shell may have gaps between its marks, so its centre is a mean and needn't be a level. Weight in a distant band can pull a mark far out, and the centre too.", "Densities of states are of both spins, and are converged to about 5%, except beside narrow peaks and in dips. Those at the Fermi level are averaged over about 0.1 eV, so beside a steep edge they take in its tail.", "The rest of the states lies in shells that aren't named, such as most elements' outer s, or in no orbital, as between the atoms. Most metals' empty p shells aren't projected on, so their neighbours' counts and shares take in part of that weight.", "The d shell of Y is wide enough to take in part of the neighbours' states, so its weight in the filled states and at the Fermi level can be too high.", "These states are calculated without spin–orbit coupling, which would split Pt 5d.", "The remaining notes are on the crystal's structure and ground state.", "A real form can lie above another if it is made at high pressure or temperature. DFT can also misrank two forms, as r²SCAN puts rutile above anatase, and hcp Co above bcc."], "values": {"filled_shells": {"Y 4d": {"electrons_per_atom": 2.1, "centre_eV": -3.14, "lower_mark_eV": -5.9, "upper_mark_eV": -0.4}, "Pt 5d": {"electrons_per_atom": 8.9, "centre_eV": -3.68, "lower_mark_eV": -5.7, "upper_mark_eV": -1.5}}, "states_at_the_fermi_level_per_eV_per_atom": 0.45, "mean_states_per_eV_per_atom_in_ranges_from_the_fermi_level": {"−1.5 to 0 eV": 0.57, "−0.3 to 0 eV": 0.47, "0 to 0.3 eV": 0.57, "0 to 1.5 eV": 0.64}, "shares_at_the_fermi_level_percent": {"Y 4d": 36, "Pt 5d": 33, "the rest": 31}, "states_at_the_fermi_level_per_eV_per_atom_of_its_element": {"Y 4d": 0.49, "Pt 5d": 0.22}}, "structure": {"origin_choice": 2, "cell": {"a": 7.647}, "sites": [["Y", "8a", 0.125, 0.125, 0.125], ["Pt", "16d", 0.5, 0.5, 0.5]], "relaxed_in": "r²SCAN", "starting_structure": "a measured one from the Crystallography Open Database"}, "ground_state": {"method": "r²SCAN", "program": "our DFT code", "energy_above_hull_meV_per_atom": 45, "magnetic_order": "none"}, "notes_on_the_results": {"notes": ["Within 1.5 eV of the Fermi level the density of states, per eV and atom and averaged over about 0.1 eV, is highest (1.25) at +1.40 eV. Within 1.5 eV of the Fermi level it is lowest (0.24) at +0.80 eV.", "The remaining notes are on the crystal's structure and ground state.", "The crystal lies 45 meV per atom above another structure of this formula, one from our own calculations in space group Cmcm."]}, "run_times": {"this_property": ["Our DFT code, r²SCAN single point with density of states (6 atoms, 8×8×8 k-mesh, 15×15×15 k-mesh for the density of states): 16 s on 4 vCPUs (Intel Xeon)."]}}